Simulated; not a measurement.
{"formula": "Rb4RuO5", "space_group": "C2", "property": "magnetic ordering temperature, exchange couplings and magnons", "method": {"name": "r²SCAN linear response, with a classical Monte Carlo", "program": "The DFT code and UppASD 6.0.2", "known_error": "On insulators it came within a fifth of the measured ordering temperature for 10 of 16 in our first test, but within a quarter for only 3 of 11 in a second, where it gave 0.5 to 5 times the measured one."}, "notes": ["These values belong to the calculated collinear order, which may well not be the real one, and another order would have others.", "The spins are turned slightly, with all the electrons free to relax, and the energy is mapped on E = −Σ J e·e over pairs of unit vectors, so a positive J favours parallel spins.", "The response is on a k-mesh of 50 points, with 212 empty bands and a smearing of 0.05 eV.", "The model leaves out anisotropy, which can hold a collinear order against a small gain.", "The Curie–Weiss temperature is much rougher than an ordering temperature, and can have the wrong sign where couplings compete.", "A coupling's neighbours are the number of such pairs that an atom of its first site has, on average.", "With the same couplings, quantum spins S would have mean-field and Curie–Weiss temperatures (S + 1)/S times as large as these classical ones.", "An element's sites are numbered as they come in the structure.", "The remaining notes are on the crystal's structure and ground state.", "r²SCAN can choose the wrong magnetic order, or give one to a crystal that really has none."], "caution": "Some of these results are doubtful; see the notes after them.", "values": {"neel_temperature_K": null, "mean_field_temperature_K": null, "curie_weiss_temperature_K": -13, "model_keeps_the_order": false, "magnon_bandwidth_meV": null, "mean_spins_with_what_they_induce_μB": {"Ru": 1.98}, "chief_couplings": [{"pair": "Ru–Ru", "distance_Å": 5.92, "neighbours": 2, "spins": "parallel", "J_meV": -0.87}, {"pair": "Ru–Ru", "distance_Å": 6.45, "neighbours": 4, "spins": "opposed", "J_meV": -0.48}, {"pair": "Ru–Ru", "distance_Å": 6.74, "neighbours": 4, "spins": "parallel", "J_meV": 0.06}, {"pair": "Ru–Ru", "distance_Å": 7.81, "neighbours": 2, "spins": "opposed", "J_meV": -0.04}]}, "structure": {"cell": {"a": 11.452, "b": 5.923, "c": 7.807, "beta": 129.66}, "sites": [["Rb", "4c", 0.1187, 0, 0.8322], ["Rb", "4c", 0.1961, 0.5454, 0.6013], ["Ru", "2a", 0, 0.4959, 0], ["O", "2a", 0, 0.1933, 0], ["O", "4c", 0.0711, 0.4989, 0.8285], ["O", "4c", 0.173, 0.6367, 0.228]], "relaxed_in": "r²SCAN", "starting_structure": "a calculated one from the Alexandria database"}, "ground_state": {"method": "r²SCAN", "program": "dft", "energy_above_hull_meV_per_atom": 21, "magnetic_order": "antiferromagnetic"}, "notes_on_the_results": {"notes": ["In this calculation it is an insulator. The moment on O2 (0.21 μB) counts as induced, and not as a spin.", "All of one atom's couplings add up to: Ru +0.48 meV. In such a sum each counts as positive where it favours this order. The model fades them out between 7 and 14 Å, and each sum is of the faded ones, though the chief couplings are given whole. In the model, parallel spins lie 2.0 meV per spin above this order, with the structure held.", "Cooled in UppASD, the model ends in a spiral or canted state, 0.83 meV per spin below this order. That gain is 77.6% of the cooled state's energy. In that state the Ru–Ru pairs at 5.92 Å that are parallel in this order have a mean cosine of −0.81, and the Ru–Ru pairs at 6.45 Å that are opposed in this order have a mean cosine of −0.31.", "In a classical Monte Carlo (UppASD) the cooled state orders at 3.4 K, against 8.2 K in mean field. Since that state isn't the collinear order that was calculated, neither of its temperatures is given as a value. Couplings from small turns may not hold so far from the calculated order, so they suggest only that turning some spins would lower it.", "In our tests this response put near neighbours' couplings up to about 4 meV too far in favour of the order that it started from. With couplings as weak as these, that can decide whether the order is stable, and raise its temperature and its magnons' energies and speeds.", "The remaining notes are on the crystal's structure and ground state.", "The crystal's relaxation began in space group I4 with 10 atoms in the primitive cell, and didn't keep that symmetry.", "The crystal lies 21 meV per atom above another structure of this formula, one built by analogy with a form of Rb₄WO₅, in space group P-1.", "Without a U, the gap in r²SCAN of a compound with moments on an open d shell can be several times too narrow.", "The ground state leaves out spin–orbit coupling, which is strong on Ru, and can change or remove the moments, and with them the order and any gap."]}, "run_times": {"this_property": ["r²SCAN single point (20 atoms, 50 k-points, spin-polarised, light settings): 5 s on 16 vCPUs (AMD EPYC).", "r²SCAN single point with exchange couplings (20 atoms, 50 k-points, spin-polarised): 5.1 min on 16 vCPUs (Intel Xeon).", "UppASD, classical Heisenberg Monte Carlo temperature scan with the model's ground state (2 spins and 56 couplings per cell, supercells of some thousands of spins): 42 s on 16 vCPUs (AMD EPYC).", "Together these used 94 vCPU-minutes."]}}